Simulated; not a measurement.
{"formula": "CaZn2", "space_group": "Imma", "property": "the elastic constants, and the bulk, shear and Young's moduli, in a hybrid", "method": {"name": "small strains in a hybrid, starting from the crystal as relaxed in B3LYP", "program": "dft", "run_in": "B3LYP", "as_run": ["The DFT code strained the relaxed crystal in B3LYP. Its stresses are corrected for a coarse k-mesh by runs of r²SCAN. r²SCAN has next to no gap there, so a second coarse mesh checks that correction. With unscreened exchange a metal's shear constants may be further off."], "in_general": "The crystal is strained slightly along each independent direction, in the hybrid that relaxed it and its own magnetic order. Each cell's atoms are relaxed on a coarse k-mesh, and r²SCAN's change of stress on a fine one corrects for that, except in a magnetic or correlated insulator, or where a strain nearly closes r²SCAN's gap. The moduli are Hill's means at 0 K. The DFT code relaxes the crystal and each strained cell's atoms, and gives the stresses. Our own scripts combine them and fit the constants.", "caveats": ["Those differ slightly, which adds to the error of any difference between the runs, and can by itself fail a check."]}, "caution": "Some of these results are doubtful; see the notes after them.", "values": {"bulk_modulus_in_GPa": 39, "shear_modulus_in_GPa": 22, "Young's_modulus_in_GPa": 55}, "structure": {"cell": {"a": 4.657, "b": 7.483, "c": 7.669}, "sites": [["Ca", "4e", 0, 0.25, 0.0474], ["Zn", "8h", 0, 0.059, 0.6636]], "relaxed_in": "B3LYP", "starting_structure": "a calculated one from the Materials Project"}, "notes_on_the_results": {"notes": ["The DFT code strained the relaxed crystal in B3LYP. Its stresses are corrected for a coarse k-mesh by runs of r²SCAN. r²SCAN has next to no gap there, so a second coarse mesh checks that correction. With unscreened exchange a metal's shear constants may be further off.", "Elastic constants in GPa (atoms relaxed under strains of about 2%, x along a and y in the plane of a and b): C₁₁ = 102, C₁₂ = 8.5, C₁₃ = 23.2, C₂₂ = 69.5, C₂₃ = 25.7, C₃₃ = 70.3, C₄₄ = 18.9, C₅₅ = 22.5, C₆₆ = 13.3.", "A polycrystal, by Hill's mean: bulk modulus 39.3 GPa, shear modulus 21.8 GPa, Young's modulus 55.2 GPa, Poisson's ratio 0.27.", "A strain moves atoms by up to 0.07 Å, so a constant may depend on the strain's size.", "With 144 k-points on the coarse mesh in place of 128, the bulk and shear moduli are 38.9 and 20.7 GPa, and single strains' stiffnesses move by up to 15%.", "Held at B3LYP's lattice and not its own, and with its atoms relaxed, r²SCAN gives a bulk modulus of 34.8 GPa and a shear modulus of 21.9 GPa."], "on_the_method": {"caveats": ["With 144 k-points on the coarse mesh in place of 128, the bulk and shear moduli are 38.9 and 20.7 GPa, and single strains' stiffnesses move by up to 15%."]}}, "run_times": {"this_calculation": ["r²SCAN relaxation in a fixed cell for the elastic constants, 7 runs (6 atoms, 15×15×15 k-mesh): from 47 s to 2.3 min (both of those: 4 steps) on 16 vCPUs, summing to 12 min.", "B3LYP relaxation in a fixed cell for the elastic constants, 6 runs (6 atoms, 128 k-points): from 4.2 min (6 steps) to 6.6 min (5 steps) on 16 vCPUs, summing to 34 min.", "r²SCAN single point for the elastic constants, 12 runs (6 atoms): from 6 s (128 k-points) to 8 s (144 k-points) on 4 vCPUs (AMD EPYC), summing to 82 s.", "r²SCAN single point for the elastic constants, 6 runs (6 atoms, 15×15×15 k-mesh): 18 to 59 s each on 16 vCPUs, summing to 3.5 min.", "B3LYP single point for the elastic constants, 6 runs (6 atoms, 144 k-points): 54 s to 34 min each on 16 vCPUs, summing to 40 min.", "Together these used 24 vCPU-hours."]}}